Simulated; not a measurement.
{"property": "adsorption energy", "adsorbate": "NiCp2", "adsorbate_name": "bis(cyclopentadienyl)nickel", "adsorbate_formula": "C10H10Ni", "surface": "bare monoclinic HfO₂(-111)", "series": ["Adsorption of the compounds MCp2 on bare monoclinic HfO₂(-111), changing the central atom M", "Adsorption of NiCp2 on bare oxides, changing the oxide", "Adsorption of NiCp2 on monoclinic HfO₂(-111), changing how the surface is ended"], "definition": "The energy of the slab with one adsorbate, less those of the relaxed clean slab and the free adsorbate, so that a negative one means binding. It has no zero-point, thermal or spin–orbit term.", "method": "Plane-wave PAW DFT, with a dipole correction and Gaussian smearing of 0.01 eV, extrapolated to none. r²SCAN+rVV10 relaxed the slabs at a cutoff of 570 eV with the Γ point. rev-vdW-DF2, RPBE-D3, HSE06-D3 and ωB97M-V are self-consistent single points on those structures, at 510 eV (570 for ωB97M-V). D3 is the dftd3 library's, with zero damping for RPBE and Becke–Johnson damping for HSE06. The free adsorbate is in a box, at Γ, relaxed from a conformer that the learned potential OrbMol chose. The DFT code's cutoffs are the middle of a smooth edge, and its single points have its search for lower electronic states. Its runs with the adsorbate are spin-polarised, with a free moment.", "slab": "The slab was cut from the bulk crystal, with 3 trilayers, of which the lowest is held. Its back is bare and relaxed. Its cell has 72 O and 36 Hf, and one adsorbate on one side, which is 0.76 per nm².", "search": "The learned potential PET-MAD with D3 and another learned potential proposed poses from 240 starts and 48 further moves. DFT took a few steps in 14 trials, and went on to relax 4. The search was for the whole molecule, and didn't look for its reactions, whose products may lie much lower. A further search with PET-MAD, from 80 more starts, let the molecule's ligands slip on its metal, and DFT's trials include its best whole poses. Starts were put in contact, so a barrier may lie between the gas and a structure here.", "known_errors": "Against 25 measured energies of small molecules on bare MgO, TiO₂ and ZnO, r²SCAN+rVV10 passed our check. It missed them by 0.12 eV on average (20% of their mean), always binding too strongly, and changes between like cases by 0.08 eV (23%). The other methods' errors in the energies were 9% in rev-vdW-DF2, 17% in RPBE-D3, 24% in HSE06-D3 and 19% in ωB97M-V. None of those adsorbates had Ni, so this case counts as unchecked. In 76 adsorptions of molecules on silicon and, less often, its oxide and nitride, mostly weak ones, the mean differences from our values corrected to CCSD(T) were 8% (0.05 eV) for r²SCAN+rVV10, 10% for rev-vdW-DF2, 12% for ωB97M-V, 15% for RPBE-D3 and 17% for HSE06-D3. In 70 random cases, two searches that were at least as thorough as this one differed by over 0.05 eV in five (by up to 1.2 eV, or about 50%), and in a sixth only one of them found a minimum with the molecule whole. So a lower structure is missed in a few per cent or more. In 25 cases, 1.3 to 2 times the area moved the energy by 0.02 eV on average (1%), and 0.19 at most. In 27 cases on nine crystalline faces, a slab half as thick again moved it by 0.01 eV on average (1%) and 0.08 at most, but on rutile TiO₂(110) the thickness moved it by up to 0.3 eV (12%).", "adsorption_energy_eV": {"r²SCAN+rVV10": -1.05, "rev-vdW-DF2": -0.84, "RPBE-D3": -0.82, "HSE06-D3": -1.12, "ωB97M-V": -1.11}, "agreement": "The 5 functionals agree on the sign. They span 0.30 eV, or 29% of r²SCAN+rVV10's value.", "log10_of_the_desorption_rate_per_s": {"about": "Only an estimate, which takes the binding energy for the barrier. Its prefactor of 1e16 per second is assumed, and could be off by two or three powers of ten. Each 0.1 eV of error in the energy is about another, and r²SCAN+rVV10 mostly binds too strongly, so the true rate is probably higher, and may lie outside the range. A reaction may come first.", "150 °C": {"r²SCAN+rVV10": 3, "range_over_the_functionals": [3, 6]}, "300 °C": {"r²SCAN+rVV10": 7, "range_over_the_functionals": [6, 9]}}, "in_r²SCAN+rVV10": {"geometry": {"about": "A bond here is a distance within 0.4 Å of the sum of two covalent radii, or 0.3 Å with H, and a partial one within about 0.7 Å.", "binding": "Its C is near enough to the surface's Hf for a long or partial bond.", "bonds_to_the_surface": {"adsorbate C (which had bonds to 2 C, 1 H and 1 Ni) to surface Hf (which had bonds to 6 O)": {"ang": [2.93], "bond_index_ICOBI": [0.08]}}, "height_of_its_lowest_C_over_the_outermost_O_ang": 1.43, "its_most_changed_bonds_free_and_adsorbed_ang": {"Ni–C": [[2.168, 2.145], [2.168, 2.189], [2.168, 2.15], [2.168, 2.152]]}, "largest_move_in_the_slab_but_for_H_ang": {"O": 0.21}, "shortest_distance_to_its_periodic_images_ang": 6.97}, "parts_of_the_energy_eV": {"straining_the_slab": 0.21, "straining_the_adsorbate": 0.03, "joining_the_two_in_those_shapes": -1.29}, "rVV10's_term_within_the_whole_eV": -0.51, "bader_charges_e": {"net_on_the_adsorbate's_atoms": 0.07, "at_its_closest_bonds_before_and_after": {"adsorbate C (which had bonds to 2 C, 1 H and 1 Ni)": [-0.12, -0.21], "surface Hf (which had bonds to 6 O)": [2.69, 2.68]}}, "dipole_of_the_free_adsorbate_debye": 0.0, "shift_of_the_vacuum_level_on_adsorption_eV": -0.82, "moments_muB": {"free_adsorbate": 2.0, "clean_slab": 0.0, "slab_with_the_adsorbate": 2.0, "of_which_on_the_adsorbate_by_hirshfeld": 1.94}, "other_relaxed_structures": [{"binding": "1 of its C is bonded to 1 Hf of the surface.", "closest_bonds": ["adsorbate C (which had bonds to 2 C, 1 H and 1 Ni) to surface Hf (which had bonds to 6 O), 2.73 Å"], "energy_from_the_same_zero_eV": -0.93}], "structure": {"about": "In Å, from the slab's nearest atom, with z along the outward normal.", "cell_ang": [[11.87, 0.0, 0.0], [-4.945, 11.033, 0.0], [0.0, 0.0, 30.0]], "adsorbate": ["Ni 2.44 1.10 4.52", "C 0.75 1.19 5.85", "C 1.68 0.24 6.35", "C 2.90 0.92 6.62", "C 2.73 2.29 6.29", "C 1.40 2.46 5.81", "H -0.26 0.98 5.53", "H 1.50 -0.81 6.48", "H 3.81 0.47 6.99", "H 3.48 3.06 6.36", "H 0.96 3.38 5.46", "C 3.70 1.76 2.86", "C 2.34 1.79 2.44", "C 1.83 0.46 2.53", "C 2.87 -0.38 3.02", "C 4.02 0.42 3.22", "H 4.34 2.62 2.97", "H 1.77 2.68 2.21", "H 0.81 0.14 2.35", "H 2.79 -1.45 3.17", "H 4.99 0.08 3.55"], "nearest_atoms_of_the_slab": ["O 0.00 0.00 0.00", "O 0.92 4.77 1.00", "O 0.78 2.33 -0.21", "O 3.87 3.92 0.54", "Hf 1.95 0.54 -0.40", "O 3.91 0.08 0.28", "Hf 2.01 3.99 -0.46", "Hf 5.01 1.99 0.12", "O 0.26 -2.52 1.01", "O 6.54 1.13 1.01", "O 3.21 -3.47 0.57", "Hf -1.26 -1.67 0.08", "Hf -1.22 1.75 -0.19", "O 6.29 3.68 0.08", "O 3.14 2.11 -1.13", "O -2.41 0.21 0.56", "Hf 4.41 -1.94 -0.18"]}}, "orbital_levels_from_the_vacuum_eV": {"about": "A thin slab's edges differ from a thick crystal's, and may be those of either face. An empty level within 1.2 eV of the vacuum is left out.", "r²SCAN+rVV10": {"clean_slab_over_the_whole_zone": {"highest_filled": -6.84, "lowest_empty": -2.36}, "free_adsorbate": {"highest_filled": -4.05, "lowest_empty": -2.15}, "clean_slab_on_the_mesh": {"highest_filled": -6.86, "lowest_empty": -2.3}, "with_the_adsorbate_on_the_mesh": {"highest_filled": -4.54, "lowest_empty": -2.76, "shares_of_those_on_the_adsorbate": [0.96, 0.94]}}, "HSE06": {"clean_slab_over_the_whole_zone": {"highest_filled": -7.52, "lowest_empty": -1.91}, "free_adsorbate": {"highest_filled": -4.79, "lowest_empty": -1.28}, "with_the_adsorbate_on_the_mesh": {"highest_filled": -5.26, "lowest_empty": -1.9, "shares_of_those_on_the_adsorbate": [0.96, 0.91]}}}, "runs_below": "They are those on the slab with its adsorbate, and any that ran out of memory. The references' had like inputs, and are left out with their warnings. The first steps were stopped after six on purpose, which the DFT code can call a failure.", "run_times": ["relaxations with a learned potential, and not DFT (129 atoms): 49 s on one shared H100.", "search for poses with the learned potential PET-MAD-S 1.6.0 and D3, 2 runs (129 atoms): 1,142 to 1,720 s each on 16 vCPUs (AMD EPYC).", "r²SCAN+rVV10 first steps from several poses in the DFT code, 4 runs (129 atoms): 657 to 2,015 s each on 8 vCPUs (AMD EPYC, Intel Xeon).", "r²SCAN+rVV10 relaxation, 4 runs (129 atoms): 274 to 922 s each on 8 vCPUs (AMD EPYC, Intel Xeon).", "r²SCAN+rVV10 single point, 3 runs (129 atoms): 726 to 1,107 s each on 8 vCPUs (Intel Xeon).", "rev-vdW-DF2 and RPBE single points (129 atoms): 363 s on 8 vCPUs (Intel Xeon).", "run in the DFT code that needed more memory, 2 runs: 581 to 884 s each on 8 vCPUs (AMD EPYC, Intel Xeon).", "HSE06 single point (129 atoms): 985 s on 16 vCPUs (AMD EPYC).", "run in the DFT code that needed more memory: 3,276 s on 16 vCPUs (AMD EPYC).", "ωB97M-V single point (129 atoms): 1,791 s on 32 vCPUs (AMD EPYC)."]}